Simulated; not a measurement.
{"formula": "SnO", "space_group": "P4/nmm", "property": "a dopant's or impurity's charge states, levels and formation energy", "of": {"defect": "Pb on Sn's site"}, "series": ["Guests on Sn's site in SnO (P4/nmm)", "Pb on Sn's site in different crystals"], "results": {"r²SCAN+rVV10": {"method": {"name": "r²SCAN+rVV10 supercell at one k-point, searched from several starting structures in PBEsol, corrected for its size, and set against HSE06's band edges, with the energies of the states that are stable or nearly so from a larger supercell of 100 atoms at four k-points", "program": "VASP 6.6.1 for the supercells and the alignment of the band edges, and our DFT code for the host's permittivities, gap in HSE06 and competing phases, with our own scripts for the search, the relaxations and the size correction", "known_error": "As it's run here, against 16 measured levels of s and p elements on a site (12 in Si or Ge), this method was 0.09 eV off on average, or 7% of the gap (34% at worst), where guessing mid-gap is 31% off. That passed our mark. It gave no value for 2 more. For impurities of all sorts it missed our pass mark in Ge, since it lacked over a fifth of the levels and it often mistook the change from one guest to another: 29 levels were 24% of the gap off on average, and mostly too high. The tests of the method as it's run here weren't blind: the calculation, and our rules for which values count, were refined after results on those cases had been seen, though nothing was fitted to them. Formation energies were checked only for 8 interstitial 3d metals in Si, and were 0.43 eV (16%) from measured ones on average, and mostly too low.", "formation_energies": "They are VASP's, all raised by 0.01 eV, which is our DFT code's difference from it on single points at a charge of 0, each with its own elements. That is because VASP's PAW files here are lighter."}, "values": {"host_band_gap_in_HSE06_eV": 0.27, "stable_charges": [0], "transition_levels": [], "formation_energy_with_fermi_level_at_valence_band_top_eV": {"0": 0.2}, "formation_energy_with_fermi_level_in_mid_gap_eV": 0.2, "growth_for_these_energies": {"favours_the_defect": "most", "chemical_potentials_from_elements_at_0_K_eV": {"Pb": 0.0, "Sn": 0.0}, "in_equilibrium_with": ["the phases into which the crystal would decompose, in its place", "elemental Pb", "elemental Sn"]}}, "bader_charges": {"method": "Bader's partition of r²SCAN+rVV10's density in our DFT code, on VASP's structures and spins, in units of e. They are usually much smaller than formal charges.", "by_the_cell's_charge": {"0": {"guest": 1.22, "atom_that_it_replaces": 1.33, "nearest_neighbours": [{"element": "O", "count": 4, "mean_charge": -1.31, "in_the_perfect_crystal": -1.33}]}}}, "second_code": {"method": "Our DFT code repeated the stable states in r²SCAN+rVV10 as single points on VASP's structures and spins, with its own PAW files and its own energies of the elements. It then searched each for a lower electronic state, with the spin free and the atoms held. The structures, the band edges, any change in a larger supercell and any hydrogen-like estimate are taken from the first calculation, so those aren't checked.", "formation_energy_from_the_elements_in_mid_gap": {"VASP_eV": 0.19, "dft_eV": 0.2, "difference_as_percent": 3.2}, "search_by_charge": {"0": "It found no state more than 0.05 eV lower."}}}, "HSE06": {"method": {"name": "HSE06 supercell at one k-point, with the atoms relaxed from where r²SCAN+rVV10 left them after a search in PBEsol, and corrected for its size, with r²SCAN+rVV10's changes of energy in a larger supercell of 100 atoms at four k-points", "program": "Our DFT code, after the semilocal runs in VASP 6.6.1, with our own scripts for the search, the relaxations and the size correction", "known_error": "As it's run here, against 18 measured levels of s and p elements on a site (13 in Si or Ge), this method was 0.08 eV off on average, or 9% of the gap (36% at worst), and mostly too high, where guessing mid-gap is 32% off. That passed our mark. For impurities of all sorts it missed our pass mark in Ge, since it lacked over a fifth of the levels and it often mistook the change from one guest to another: 30 levels were 24% of the gap off on average, and mostly too high. The tests of the method as it's run here weren't blind: the calculation, and our rules for which values count, were refined after results on those cases had been seen, though nothing was fitted to them."}, "values": {"host_band_gap_eV": 0.33, "stable_charges": [0], "transition_levels": []}, "second_code": {"method": "For a random sample, VASP repeated this study in HSE06 with its own PAW files, from the same structures of r²SCAN's, which it relaxed. It shares the host's gap, the step from the supercell's k-point to the valence-band top, the permittivity and r²SCAN's changes in a larger supercell. It tried only the spins that r²SCAN had, and made no search for a lower state.", "formation_energy_from_the_elements_in_mid_gap": {"dft_eV": 0.28, "VASP_eV": 0.25, "difference_as_percent": -8.4}, "result": "Neither code has a settled deep level."}}, "DD-RSH-CAM": {"method": {"name": "DD-RSH-CAM supercell at one k-point, with the atoms relaxed from where r²SCAN+rVV10 left them after a search in PBEsol, and corrected for its size, with r²SCAN+rVV10's changes of energy in a larger supercell of 100 atoms at four k-points", "program": "Our DFT code, after the semilocal runs in VASP 6.6.1, with our own scripts for the search, the relaxations and the size correction", "known_error": "As it's run here, against 16 measured levels of s and p elements on a site (13 in Si or Ge), this method was 0.10 eV off on average, or 10% of the gap (42% at worst), and mostly too high, where guessing mid-gap is 31% off. That passed our mark. It gave no value for 2 more. For impurities of all sorts it missed our pass mark in Ge, since it lacked over a fifth of the levels and it often mistook the change from one guest to another: 30 levels were 23% of the gap off on average, and mostly too high. The tests of the method as it's run here weren't blind: the calculation, and our rules for which values count, were refined after results on those cases had been seen, though nothing was fitted to them."}, "values": {"host_band_gap_eV": 0.56, "stable_charges": [0], "transition_levels": []}, "second_code": {"method": "For a random sample, VASP repeated this study in DD-RSH-CAM with its own PAW files, from the same structures of r²SCAN's, which it relaxed. It shares the host's gap, the step from the supercell's k-point to the valence-band top, the permittivity and r²SCAN's changes in a larger supercell. It tried only the spins that r²SCAN had, and made no search for a lower state.", "result": "Neither code has a settled deep level."}}}, "agreement": "The functionals r²SCAN+rVV10, HSE06 and DD-RSH-CAM agree that this defect stays neutral, with no donor or acceptor level. These results aren't independent: the hybrids start from r²SCAN+rVV10's structures and spins, or from each other's, and try no other charge, and r²SCAN+rVV10 takes HSE06's band edges.", "formation_energy_from_the_elements_in_mid_gap": {"about": "The guest comes from its element at 0 K, and any atom that it replaces returns to its own, so no compound limits their chemical potentials. The Fermi level is in the middle of HSE06's gap, and each method has its own lowest charge there. The elements have r²SCAN's structures and magnetic orders in each method, but for weak moments and moves worth under 0.05 eV, and any change that r²SCAN found in a larger supercell is added in each. Unless it's noted otherwise, the r²SCAN and rev-vdW-DF2 values are VASP's, shifted by our DFT code's difference from it on single points in r²SCAN. The HSE06 value comes from the same code and supercells as its levels, with no dispersion forces. The rev-vdW-DF2 value comes from single points in VASP on r²SCAN's structures and spins, at each charge within 0.5 eV of the lowest in r²SCAN. HSE06's and rev-vdW-DF2's formation energies haven't been checked against measurements.", "r²SCAN+rVV10": {"program": "VASP, shifted towards our DFT code", "charge": 0, "energy_eV": 0.2}, "HSE06": {"program": "our DFT code", "charge": 0, "energy_eV": 0.28, "by_charge_with_fermi_level_at_valence_band_top_eV": {"0": 0.28}}, "rev-vdW-DF2": {"program": "VASP, shifted towards our DFT code", "charge": 0, "energy_eV": 0.42}, "agreement": {"on_the_sign": "they agree", "spread_eV": 0.22, "spread_as_percent_of_the_mean_size": 73}}, "explaining_quantities": {"about": "These are for the first supercell, and the charges that came out stable, except those whose energy is only an estimate. Each functional relaxes from the last one's structure, and stops once it's predicted to gain under 8 meV more (16 in r²SCAN, after its first step), so distances may be a few hundredths of an Å off its own minimum, or still the last one's. One k-point can split bonds that should be equal, by as much as 6% for a soft centre in a narrow gap, and so a splitting of that size doesn't show a real distortion. A guest's move off its site may be false too. Orbitals are Kohn–Sham ones at the supercell's one k-point, which misses the band edges, and count from that functional's own valence-band top with no correction for the cell's charge, so they aren't transition levels. The nearest atoms needn't all be bonded.", "host_band_edges_on_r²SCAN+rVV10's_structure_with_the_mean_potentials_aligned": {"r²SCAN+rVV10": {"valence_band_top_eV": 0.0, "conduction_band_bottom_eV": 0.03}, "HSE06": {"valence_band_top_eV": -0.16, "conduction_band_bottom_eV": 0.11}}, "host_static_permittivity_in_r²SCAN_principal_values": [12.6, 22.2, 22.2], "r²SCAN+rVV10": {"moments_and_shares": "within VASP's atomic spheres", "nearest_atoms_of_the_replaced_atom_Å": {"O": [2.22, 2.22, 2.22, 2.22]}, "by_charge": {"0": {"no_atom_moved_in_this_functional": true, "nearest_atoms_Å": {"O": [2.35, 2.35, 2.35, 2.35]}, "guest_off_its_site_Å": 0.12, "largest_move_of_a_host_atom_Å": 0.07, "the_cell's_moment_μB": 0, "highest_filled_orbital": {"eV": -0.23, "percent_on_the_guest": 1}, "lowest_empty_orbital": {"eV": 1.08, "percent_on_the_guest": 4}}}}, "HSE06": {"moments_and_shares": "Hirshfeld's and Voronoi's, in our DFT code", "nearest_atoms_of_the_replaced_atom_Å": {"O": [2.21, 2.21, 2.21, 2.21]}, "by_charge": {"0": {"no_atom_moved_in_this_functional": true, "nearest_atoms_Å": {"O": [2.34, 2.34, 2.34, 2.35]}, "guest_off_its_site_Å": 0.12, "largest_move_of_a_host_atom_Å": 0.07, "the_cell's_moment_μB": 0, "highest_filled_orbital": {"eV": -0.28, "percent_on_the_guest": 1}, "lowest_empty_orbital": {"eV": 1.46, "percent_on_the_guest": 4}}}}, "DD-RSH-CAM": {"moments_and_shares": "Hirshfeld's and Voronoi's, in our DFT code", "nearest_atoms_of_the_replaced_atom_Å": {"O": [2.2, 2.2, 2.2, 2.2]}, "by_charge": {"0": {"nearest_atoms_Å": {"O": [2.35, 2.35, 2.36, 2.36]}, "guest_off_its_site_Å": 0.15, "largest_move_of_a_host_atom_Å": 0.08, "the_cell's_moment_μB": 0, "highest_filled_orbital": {"eV": -0.27, "percent_on_the_guest": 1}, "lowest_empty_orbital": {"eV": 1.71, "percent_on_the_guest": 5}}}}}, "structure": {"host": {"relaxed_in": "r²SCAN+rVV10", "relaxed_by": "our DFT code", "origin_choice": 2, "cell": {"a": 3.795, "c": 4.767}, "sites": [["Sn", "2c", 0.25, 0.25, 0.2403], ["O", "2a", 0.75, 0.25, 0]], "starting_structure": "a measured one from the Crystallography Open Database"}, "defect_in_r²SCAN+rVV10": {"supercell_vectors_Å": [[7.589, -3.795, 4.767], [3.795, 7.589, -4.767], [-3.795, 7.589, 4.767]], "the_16_nearest_atoms_from_the_guest_by_charge_Å": {"0": [["O", 1.96, 0.0, -1.3], ["O", 0.0, -1.95, -1.31], ["O", 0.01, 1.96, -1.31], ["O", -1.96, 0.0, -1.3], ["Sn", 1.9, -1.89, 2.37], ["Sn", 1.89, 1.9, 2.37], ["Sn", -1.89, -1.9, 2.37], ["Sn", -1.9, 1.9, 2.37], ["Sn", 1.9, -1.89, -2.42], ["Sn", 1.9, 1.89, -2.42], ["Sn", -1.9, 1.9, -2.43], ["Sn", -1.9, -1.9, -2.42], ["Sn", -0.01, -3.8, -0.13], ["Sn", 0.0, 3.8, -0.13], ["Sn", -3.8, 0.0, -0.13], ["Sn", 3.81, 0.0, -0.13]]}}}, "notes": {"on all the methods": ["Charges from +2 to −2 were calculated, in a supercell of 48 atoms whose images lie 9.7 Å apart. There, at one mean-value k-point, away from Γ, VASP relaxed 17 defect structures with PBEsol, and then, with r²SCAN+rVV10, the best at each charge that the defect held. A relaxation stops, often at its first step in the second functional, once it is predicted to gain under 4 meV more in the first or 8 meV in the second (16 after its first step), and that gain is counted. One that runs out of steps may have up to 50 meV left. The size correction (after Kumagai and Oba) uses a static permittivity of 13 to 22 by axis. That permittivity may not be converged. Of the structures in PBEsol, 4 began from random distortions, at a charge of 0. Where PBEsol left other forms near the best there, the lowest few were relaxed in r²SCAN+rVV10 too. That stage found no clearly lower state that is counted.", "Spin–orbit coupling is left out, and could move a level in the 6p shell of Pb by half an eV or more, though hardly one in its 6s shell.", "An electron that might trap itself beside it wasn't sought.", "Only the nearest neighbours are listed, so longer bonds may be left out.", "Every value leaves out spin–orbit coupling.", "The host was relaxed with its symmetry kept. On a coarser k-mesh that both codes took, VASP's gap with the supercell's PAW files differs from our DFT code's in HSE06 by +0.017 eV (+6.2%), and in DD-RSH-CAM by +0.030 eV (+8.4%).", "DD-RSH-CAM's share of exact exchange comes from the electronic permittivity in r²SCAN, and wasn't made self-consistent. Fitted to the screening in the random-phase approximation on r²SCAN's bands, its inverse range is 1.30 Å⁻¹.", "The search can still miss a lower structure. In 91 settled defects of a random sample, twelve further random starting structures at each charge that they held lowered the least energy at some Fermi level by over 0.1 eV in 11, in r²SCAN's first supercell. The median of those falls was 0.4 eV (17% of the gap), and the largest 1.9 eV. Counting unstable charges too, 27 of 424 states fell by over 0.1 eV. This record's values include no such further random structures.", "To scale any error here, 0.1 eV is 37% of this crystal's gap in HSE06. The tests and other runs of ours that the methods' notes cite mostly used earlier builds of the programs."], "on r²SCAN+rVV10": ["Aligned by the mean electrostatic potential, HSE06's valence-band top lies 0.16 eV below r²SCAN+rVV10's, and its conduction-band bottom 0.08 eV above r²SCAN+rVV10's, whose gap is 0.03 eV with the supercell's settings. Since its bands meet or nearly do, r²SCAN+rVV10's edges needn't be the same states as HSE06's, so whatever rests on them is rough. Unless it is said below, a deep level stays put while those edges move, so its depth changes by that edge's shift.", "With r²SCAN+rVV10, VASP also relaxed the states that are stable or nearly so in a larger supercell, of 100 atoms whose images lie 12.3 Å apart, and corrected them likewise. That changed their energies by +0.01 eV at 0. In that cell they and the perfect crystal were last relaxed with four k-points in place of one, which by itself changed their energies by up to 0.01 eV. The results include those changes, while the structures are the first cell's. Any other charge takes the change of the nearest one that was repeated. Counting from the valence-band top, the first cell alone gave no level in the gap.", "The defect is neutral at every Fermi level, with no level in the gap.", "At a charge of 0, it has 4 O at 2.35 Å, where Sn had 4 O at 2.22 Å.", "These energies put the crystal 40 meV per atom above its competing phases of other formulas, so it is taken as level with them, which narrows the chemical potentials' range or fixes them.", "With the Fermi level at the valence-band top, the formation energy is 5.39 eV at a charge of +2. By these runs that charge is never stable, and in a larger cell the defect may not keep it.", "O₂ is taken as no richer than at 1000 K and 1 bar, and all else is at 0 K.", "The chemical potentials rest on energies at 0 K in r²SCAN+rVV10, by our DFT code, of the elements, the host and any competing phases, each relaxed within its symmetry and searched for lower magnetic states in small cells. Those phases were picked from lists of known and predicted crystals by earlier calculations and learned potentials' estimates, so one may have been missed. Unmeasured cells that seem to be only the host with a little of the guest weren't counted."], "on HSE06": ["Our DFT code then relaxed the perfect cell and two of the defect's structures in HSE06, on the same lattice but without dispersion forces. The perfect cell's atoms moved by up to 0.02 Å, which gained 0.05 eV, and the defect's structures were given the same moves beforehand. The valence-band top and the gap of 0.33 eV are HSE06's by our DFT code for the crystal's own cell, whose atoms were relaxed likewise, but on a k-mesh and with its symmetry kept. That widened the gap by 0.06 eV.", "At each structure's end our DFT code searched for a lower electronic state, with the net spin free. The atoms were held in that search, so it can miss a state that is lower only once they have moved. For the states that count it found none more than 0.03 eV lower.", "With r²SCAN+rVV10, VASP also relaxed the states that are stable or nearly so in a larger supercell, of 100 atoms whose images lie 12.3 Å apart, and corrected them likewise. That changed their energies by +0.01 eV at 0. In that cell they and the perfect crystal were last relaxed with four k-points in place of one, which by itself changed their energies by up to 0.01 eV. HSE06 wasn't run in that cell, and its energies at those charges are given the same changes. Any other charge takes the change of the nearest one that was repeated.", "The defect is neutral at every Fermi level, with no level found in the gap. No positive state was found to be stable in the gap. No negative state was found to be stable in the gap.", "Counting from the valence-band top, the study from r²SCAN+rVV10's energies, in HSE06's gap of 0.27 eV on r²SCAN's structure, has no level in the gap.", "At a charge of 0, it has 4 O at 2.34 Å, where Sn had 4 O at 2.21 Å.", "The defect's own relaxation in HSE06 gained 0.41 eV at +2 and 0.00 eV at 0."], "on DD-RSH-CAM": ["Our DFT code then relaxed the perfect cell and two of the defect's structures in DD-RSH-CAM, on the same lattice but without dispersion forces. The perfect cell's atoms moved by up to 0.03 Å, which gained 0.26 eV, and the defect's structures were given the same moves beforehand. The valence-band top and the gap of 0.56 eV are DD-RSH-CAM's by our DFT code for the crystal's own cell, whose atoms were relaxed likewise, but on a k-mesh and with its symmetry kept. That widened the gap by 0.20 eV. DD-RSH-CAM's share of exact exchange falls from 100% at short range to 13% at long range, which is the inverse of the crystal's electronic permittivity, and is half way between at 0.4 Å.", "At each structure's end our DFT code searched for a lower electronic state, with the net spin free. The atoms were held in that search, so it can miss a state that is lower only once they have moved. For the states that count it found none more than 0.03 eV lower.", "With r²SCAN+rVV10, VASP also relaxed the states that are stable or nearly so in a larger supercell, of 100 atoms whose images lie 12.3 Å apart, and corrected them likewise. That changed their energies by +0.01 eV at 0. In that cell they and the perfect crystal were last relaxed with four k-points in place of one, which by itself changed their energies by up to 0.01 eV. DD-RSH-CAM wasn't run in that cell, and its energies at those charges are given the same changes. Any other charge takes the change of the nearest one that was repeated.", "The defect is neutral at every Fermi level, with no level found in the gap. No positive state was found to be stable in the gap. No negative state was found to be stable in the gap.", "Counting from the valence-band top, the study from r²SCAN+rVV10's energies, in HSE06's gap of 0.3 eV, has no level in the gap.", "At a charge of 0, it has 4 O at 2.35 Å, where Sn had 4 O at 2.20 Å.", "The defect's own relaxation in DD-RSH-CAM gained 0.53 eV at +2 and 0.01 eV at 0.", "In our tests on oxides of Zn, Cd or main-group metals, DD-RSH-CAM's gap was usually wider than the measured one, in nine of them by 0.7 eV on average. So this gap may be too wide, and levels may lie nearer one edge or both than is given."]}, "run_times": ["HSE06 single point, with a search for lower states, in our DFT code (48 atoms): 163 s on 8 vCPUs (AMD EPYC).", "HSE06 relaxation, with a search for lower states, in our DFT code, 4 runs (48 atoms): 127 to 434 s each on 8 vCPUs (AMD EPYC, Intel Xeon).", "HSE06 band edges of the host in our DFT code (4 atoms): 5 s on 16 vCPUs (AMD EPYC).", "HSE06 relaxation of the host's own cell in our DFT code (4 atoms): 30 s on 8 vCPUs (Intel Xeon).", "HSE06 band edges of the host in our DFT code (4 atoms): 15 s on 8 vCPUs (AMD EPYC).", "DD-RSH-CAM single point, with a search for lower states, in our DFT code (48 atoms): 249 s on 8 vCPUs (AMD EPYC).", "DD-RSH-CAM relaxation, with a search for lower states, in our DFT code, 4 runs (48 atoms): 233 to 775 s each on 8 vCPUs (AMD EPYC, Intel Xeon).", "DD-RSH-CAM band edges of the host in our DFT code (4 atoms): 12 s on 16 vCPUs (AMD EPYC).", "DD-RSH-CAM relaxation of the host's own cell in our DFT code (4 atoms): 20 s on 8 vCPUs (AMD EPYC).", "DD-RSH-CAM band edges of the host in our DFT code (4 atoms): 45 s on 8 vCPUs (Intel Xeon).", "HSE06 single point of a reference in our DFT code, 2 runs (1 to 2 atoms): 18 to 22 s each on 8 vCPUs (AMD EPYC).", "r²SCAN+rVV10 single point, with a search for lower states, in our DFT code, 2 runs (48 atoms): 29 to 52 s each on 8 vCPUs (AMD EPYC, Intel Xeon).", "r²SCAN+rVV10 single point of a reference in our DFT code, 2 runs (1 to 2 atoms): 4 s each on 8 vCPUs (Intel Xeon)."]}